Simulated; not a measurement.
{"formula": "Na4BeH6", "space_group": "Cc", "property": "effective masses", "method": {"name": "r²SCAN without spin–orbit coupling or phonons, as the bare bands' conductivity masses, averaged over each edge's carriers at 300 K", "program": "The DFT code and BoltzTraP2 26.3.1", "known_error": "In our tests against HSE06 with spin–orbit coupling, r²SCAN's mean masses were 8% off for the electrons of 12 semiconductors and 13% off for the holes of nine, which were mostly too light."}, "notes": ["A carrier's mass is the harmonic mean over directions.", "The distance to the next band is the least at one k-point, among the states within 0.1 eV of the edge.", "Coordinates of k are in the reciprocal axes of the conventional cell.", "The remaining notes are on the crystal's structure and ground state.", "The gap in r²SCAN is typically 20 to 30% too narrow, by our tests."], "structure": {"cell": {"a": 10.79, "b": 5.82, "c": 10.843, "beta": 114.42}, "sites": [["Na", "4a", 0, 0.1137, 0], ["Na", "4a", 0.1173, 0.3081, 0.3483], ["Na", "4a", 0.2916, 0.3554, 0.6938], ["Na", "4a", 0.3486, 0.1248, 0.0101], ["Be", "4a", 0.0642, 0.2214, 0.7579], ["H", "4a", 0.0864, 0.4263, 0.6905], ["H", "4a", 0.1269, 0.0251, 0.7223], ["H", "4a", 0.1298, 0.2639, 0.9038], ["H", "4a", 0.3168, 0.2446, 0.5144], ["H", "4a", 0.419, 0.307, 0.2139], ["H", "4a", 0.4462, 0.2816, 0.8942]], "relaxed_in": "r²SCAN", "starting_structure": "a calculated one from the Alexandria database"}, "values": {"electron_mass_mₑ": 2.3, "electron_masses_by_direction_mₑ": {"at 12° from a": 1.4, "along b": 3.2, "at 12° from the normal to the ab plane": 3.6}, "electron_density_of_states_mass_mₑ": 7.1, "effective_density_of_conduction_states_at_300_K_per_cm3": 4.8e+20, "conduction_bottom_at": "near k = (0.12, 0.2, 0.37)", "distance_to_the_next_conduction_band_eV": 0.0, "hole_mass_mₑ": 2.7, "hole_masses_by_direction_mₑ": {"at 9° from [10−1]": 2.0, "along b": 3.1, "at 8° from [101]": 3.3}, "hole_density_of_states_mass_mₑ": 2.6, "effective_density_of_valence_states_at_300_K_per_cm3": 1e+20, "valence_top_at": "Γ", "distance_to_the_next_valence_band_eV": 0.05}, "ground_state": {"method": "r²SCAN", "program": "dft", "energy_above_hull_meV_per_atom": 43, "magnetic_order": "none"}, "run_times": {"this_property": ["r²SCAN single point with band energies, 6 runs (22 atoms, 32 k-points): from 8 s (bands at 57 k-points) to 34 s (bands at 320 k-points) on 16 vCPUs (Intel Xeon), summing to 1.9 min.", "r²SCAN single point with band energies (22 atoms, 32 k-points, bands at 1 k-point): 15 s on 4 vCPUs (Intel Xeon).", "BoltzTraP2, band interpolation and Boltzmann transport (22 atoms, 5 bands, 734 irreducible k-points): 34 s on 4 vCPUs (Intel Xeon).", "Together these used 34 vCPU-minutes."]}}